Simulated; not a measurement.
{"formula": "Y3Ag2Ga", "space_group": "P-3m1", "property": "orbital make-up of the electronic states", "method": {"name": "r²SCAN, with Löwdin's projections of the states", "program": "our DFT code", "known_error": "In our tests on 61 crystals, our DFT code and VASP agreed within 0.05 eV on a centre and 1 point on a share nine times in ten, but another choice of orbitals often changes a share by 10 to 60% of itself, and typically moves a centre by 0.1 eV, or by 0.3 for an early metal's d and 0.7 for a metal's p."}, "notes": ["Our DFT code projects the states on free atoms' orbitals, made orthogonal by Löwdin's method, and our own script averages over energy, so counts and shares are approximate.", "A shell's centre is the mean energy of the middle 80% of its filled states, over all its element's atoms, and its marks are the means around their 10% and 90% points. Its count includes its share of the bonds, so a formally empty shell has one too.", "Energies are from the Fermi level, and states are counted down to −12 eV, or −17 for Y 4d, Ga 4s and Ga 4p. A shell may have gaps between its marks, so its centre is a mean and needn't be a level. Weight in a distant band can pull a mark far out, and the centre too.", "Densities of states are of both spins, and are converged to about 5%, except beside narrow peaks and in dips. Those at the Fermi level are averaged over about 0.1 eV, so beside a steep edge they take in its tail.", "The rest of the states lies in shells that aren't named, such as most elements' outer s, or in no orbital, as between the atoms. Most metals' empty p shells aren't projected on, so their neighbours' counts and shares take in part of that weight.", "The d shell of Y is wide enough to take in part of the neighbours' states, so its weight in the filled states and at the Fermi level can be too high."], "structure": {"cell": {"a": 5.105, "c": 6.266}, "sites": [["Y", "1a", 0, 0, 0], ["Y", "2d", "1/3", "2/3", 0.3368], ["Ag", "2d", "1/3", "2/3", 0.8363], ["Ga", "1b", 0, 0, 0.5]], "relaxed_in": "r²SCAN", "starting_structure": "a calculated one from the Alexandria database"}, "values": {"filled_shells": {"Y 4d": {"electrons_per_atom": 2.1, "centre_eV": -2.09, "lower_mark_eV": -5.5, "upper_mark_eV": -0.3}, "Ag 4d": {"electrons_per_atom": 9.7, "centre_eV": -5.33, "lower_mark_eV": -5.6, "upper_mark_eV": -4.9}, "Ga 4s": {"electrons_per_atom": 1.2, "centre_eV": -6.37, "lower_mark_eV": -7.2, "upper_mark_eV": -3.7}, "Ga 4p": {"electrons_per_atom": 2.7, "centre_eV": -1.89, "lower_mark_eV": -4.3, "upper_mark_eV": -0.7}}, "states_at_the_fermi_level_per_eV_per_atom": 0.69, "mean_states_per_eV_per_atom_in_ranges_from_the_fermi_level": {"−1.5 to 0 eV": 0.58, "−0.3 to 0 eV": 0.52, "0 to 0.3 eV": 0.92, "0 to 1.5 eV": 0.84}, "shares_at_the_fermi_level_percent": {"Y 4d": 70, "Ga 4p": 8, "Ag 4d": 3, "Ga 4s": 1, "the rest": 19}, "states_at_the_fermi_level_per_eV_per_atom_of_its_element": {"Y 4d": 0.97, "Ag 4d": 0.06, "Ga 4s": 0.027, "Ga 4p": 0.34}}, "ground_state": {"method": "r²SCAN", "program": "our DFT code", "energy_above_hull_meV_per_atom": 23, "magnetic_order": "none"}, "notes_on_the_results": {"notes": ["Within 1.5 eV of the Fermi level the density of states, per eV and atom and averaged over about 0.1 eV, is highest (1.53) at +0.40 eV. It stays above half of that from +0.03 to +0.53 eV. Within 1.5 eV of the Fermi level it is lowest (0.16) at +0.75 eV."]}, "run_times": {"this_property": ["Our DFT code, r²SCAN single point with density of states (6 atoms, 384 k-points, 2,475-point k-mesh for the density of states): 10 s on 16 vCPUs (AMD EPYC)."]}}